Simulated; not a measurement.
{"formula": "Ba4CdIn", "space_group": "P4/mmm", "property": "magnetic ground state among collinear orders", "method": {"name": "r²SCAN", "program": "dft", "known_error": "On metals with no moment on V to Ni or in an f shell in our tests, it told rightly whether a magnet has a net moment or is an antiferromagnet in 4 of 7, gave moments to 7 of 18 that have no magnetic order, and made weak magnets' moments several times too large. Its competing phases and elements may have used any of our builds. Put on one zero, their energies agreed within 0.13 meV per atom in nine of ten, but about one magnetic run in fifty ended in another state."}, "notes": ["The moments are spins alone, and a site's is that within a sphere whose radius is about 0.4 of its atom's shortest bond."], "caution": "Some of these results are doubtful; see the notes after them.", "values": {"magnetic_order": "ferromagnetic", "kind_of_order_is_decided_in_this_method": false, "net_moment_μB_per_formula_unit": 0.3, "magnetisation_T": 0.012, "site_moments_μB": {"Cd": -0.07, "In": 0.09}, "spin_polarisation_at_fermi_level_percent": -3, "list_of_orders": [{"order": "parallel spins", "energy_meV_per_magnetic_atom": 0}, {"order": "no moments", "energy_meV_per_magnetic_atom": 17.9}]}, "structure": {"cell": {"a": 4.285, "c": 15.685}, "sites": [["Ba", "2g", 0, 0, 0.3718], ["Ba", "2h", 0.5, 0.5, 0.1278], ["Cd", "1a", 0, 0, 0], ["In", "1d", 0.5, 0.5, 0.5]], "relaxed_in": "r²SCAN", "starting_structure": "a calculated one from the Open Quantum Materials Database"}, "ground_state": {"method": "r²SCAN", "program": "dft", "energy_above_hull_meV_per_atom": 14}, "notes_on_the_results": {"notes": ["By their coarse meshes of k-points, the list's energies can be several meV off.", "The polarisation is averaged over about 0.1 eV, and is negative since it favours the minority spin.", "The magnetic order is undecided, since no order with opposed spins was tried. The values are for parallel spins. DFT often gives a metal weak moments that the real one lacks, so this one's may not be real.", "This is the lowest state found from two collinear starts. The list's distances and energies, per Cd, are from rougher runs with fewer k-points, on the structure relaxed from parallel spins. With the two compared states relaxed and with the full k-points, the best other state lies 20 meV per Cd higher. Most of the moment lies outside the spheres of the atoms that count as magnetic, so these energies aren't couplings between those atoms' spins."]}}